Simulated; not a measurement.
{"formula": "CuSnIrS4", "space_group": "Imma", "property": "Seebeck coefficient against doping and temperature", "of": {"carriers": "holes"}, "method": {"name": "Boltzmann equation at a constant relaxation time, on HSE06's bands with spin–orbit coupling, as our own script fitted them to its levels and r²SCAN's", "program": "The DFT code and BoltzTraP2 26.3.1", "known_error": "In our tests on 16 doped crystals with gaps under 1 eV in r²SCAN, it missed 66 measured coefficients by 20 μV/K in the median, and nine in ten by under 70."}, "notes": ["BoltzTraP2 interpolated the bands from 172 k-points that symmetry leaves distinct, and misses further points near the edges by about 3 meV.", "Each mass is that of one parabolic band with as many holes and the same conductivity or Seebeck coefficient.", "The values without an axis are for grains of all orientations side by side.", "While one sign of carrier conducts, the coefficient depends on how the relaxation time changes with energy, and not on its length. The second set of values has scattering in proportion to the density of states, which in doped crystals missed measurements by more, nearly always falling short, and sometimes had the wrong sign.", "The highest power factor is sought among the dopings of 10¹⁷ to 10²¹ per cm³ that give the coefficient the carriers' own sign, and leave the Fermi level within 0.5 eV of the gap.", "Doping only moves the Fermi level in the static crystal's bands, which is crude at 10²¹ per cm³. Phonon drag and polarons are left out, and whether the crystal can be so doped or so heated isn't calculated.", "The remaining notes are on the crystal's structure and ground state.", "r²SCAN puts Cu's and Ag's filled d levels too high, so such a compound's gap is typically 0.6 to 1.1 eV too narrow, and can close."], "caution": "Some of these results are doubtful; see the notes after them.", "values": {"net_doping_per_cm3": [1e+18, 1e+19, 1e+20, 1e+21], "seebeck_coefficient_microvolt_per_K": {"300 K": [580, 382, 193, 64], "600 K": [675, 477, 282, 111], "900 K": [730, 532, 335, 150]}, "seebeck_coefficient_with_scattering_by_density_of_states_microvolt_per_K": {"300 K": [531, 334, 144, 2], "600 K": [609, 411, 215, 38], "900 K": [659, 465, 267, 80]}, "seebeck_coefficient_by_axis_microvolt_per_K": {"a": {"300 K": [620, 423, 241, 100], "600 K": [740, 542, 346, 159], "900 K": [786, 589, 391, 198]}, "b": {"300 K": [575, 377, 186, 52], "600 K": [660, 462, 267, 93], "900 K": [712, 513, 316, 129]}, "c": {"300 K": [593, 396, 213, 80], "600 K": [703, 505, 310, 134], "900 K": [761, 564, 367, 182]}}, "conductivity_over_relaxation_time_1e18_per_ohm_m_s": {"300 K": [0.033, 0.33, 3.2, 23], "600 K": [0.025, 0.25, 2.4, 18], "900 K": [0.018, 0.17, 1.7, 14]}, "conductivity_over_relaxation_time_by_axis_1e18_per_ohm_m_s": {"a": {"300 K": [0.0072, 0.072, 0.75, 11], "600 K": [0.0087, 0.087, 0.89, 9.4], "900 K": [0.0082, 0.082, 0.82, 7.9]}, "b": {"300 K": [0.081, 0.81, 7.8, 48], "600 K": [0.057, 0.57, 5.4, 37], "900 K": [0.037, 0.37, 3.6, 27]}, "c": {"300 K": [0.0095, 0.094, 0.93, 9.5], "600 K": [0.0087, 0.086, 0.86, 7.6], "900 K": [0.007, 0.07, 0.69, 6.1]}}, "undoped_seebeck_coefficient_microvolt_per_K": {"900 K": -456}, "undoped_seebeck_coefficient_with_scattering_by_density_of_states_microvolt_per_K": {"900 K": -844}, "undoped_seebeck_coefficient_by_axis_microvolt_per_K": {"a": {"900 K": -688}, "b": {"900 K": -82}, "c": {"900 K": -734}}, "undoped_conductivity_over_relaxation_time_1e18_per_ohm_m_s": {"900 K": 0.00058}, "undoped_conductivity_over_relaxation_time_by_axis_1e18_per_ohm_m_s": {"a": {"900 K": 0.00051}, "b": {"900 K": 0.0007}, "c": {"900 K": 0.00052}}, "undoped_carriers_of_each_sign_per_cm3": {"900 K": 7900000000000000.0}, "fermi_level_below_the_valence_band_top_eV": {"300 K": [-0.11, -0.05, 0.02, 0.14], "600 K": [-0.29, -0.17, -0.04, 0.11], "900 K": [-0.5, -0.32, -0.14, 0.07]}, "conductivity_mass_in_electron_masses": {"300 K": [0.86, 0.87, 0.89, 1.2], "600 K": [1.1, 1.1, 1.2, 1.6], "900 K": [1.6, 1.6, 1.7, 2.1]}, "seebeck_mass_in_electron_masses": {"300 K": [2.0, 2.0, 1.9, 2.2], "600 K": [2.0, 2.0, 2.0, 2.0], "900 K": [2.1, 2.1, 2.1, 2.0]}, "highest_power_factor_over_relaxation_time_1e10_W_per_m_K2_s": {"300 K": 12, "600 K": 26, "900 K": 32}, "doping_at_that_power_factor_per_cm3": {"300 K": 2e+20, "600 K": 4e+20, "900 K": 7e+20}, "seebeck_coefficient_at_that_power_factor_microvolt_per_K": {"300 K": 143, "600 K": 168, "900 K": 182}, "gap_of_these_bands_eV": 1.54}, "structure": {"cell": {"a": 7.199, "b": 7.225, "c": 10.12}, "sites": [["Cu", "4e", 0, 0.25, 0.6223], ["Sn", "4c", 0.25, 0.25, 0.25], ["Ir", "4a", 0, 0, 0], ["S", "8h", 0, 0.0011, 0.7647], ["S", "8i", 0.2207, 0.25, 0.0003]], "relaxed_in": "r²SCAN", "starting_structure": "a calculated one from the Alexandria database"}, "ground_state": {"method": "r²SCAN", "program": "dft", "energy_above_hull_meV_per_atom": 0, "magnetic_order": "none"}, "notes_on_the_results": {"notes": ["The bands are r²SCAN's, corrected by a fit to HSE06's own levels at 36 k-points. Near the edges the fit misses a point that is left out of it by about 6 meV, on average.", "The bands have a gap of 1.54 eV, against a gap of 0.94 eV in r²SCAN with spin–orbit coupling.", "Within 0.3 eV of their top, the valence bands have maxima at a point near k = (0, 0, 0.19) (2 valleys), at a point near k = (0, 0.25, 0) (2 valleys, 0.09 eV lower) and at Γ (one valley, 0.12 eV lower). Here k is in the reciprocal axes of the conventional cell. Valleys with a barrier of under 15 meV between them count as one.", "The undoped values hang on the gap, and the coefficient above all on the assumption that electrons and holes have the same relaxation time. At 900 K they hold only for a perfect crystal, since a real one's defects can outnumber so few carriers. At 900 K the coefficient can be tens of μV/K off, since the sums count no state over 18 kT from the Fermi level. At 300 and 600 K the gap is too wide for the sums to give them."]}, "run_times": {"this_property": ["r²SCAN+SOC single point with band energies, 6 runs (14 atoms, 4×4×4 k-mesh): from 14 s (bands at 6 k-points) to 46 s (bands at 89 k-points) on 16 vCPUs (AMD EPYC), summing to 2.6 min.", "Gaussian-process model of a hybrid's correction to the bands, 3 runs: 1 to 2 s each on 4 vCPUs (Intel Xeon), summing to 4 s.", "HSE06+SOC single point with band energies, 2 runs (14 atoms, 16 k-points, light settings): 90 s (bands at 12 k-points) and 2.4 min (bands at 18 k-points) on 16 vCPUs (AMD EPYC).", "BoltzTraP2, band interpolation and Boltzmann transport (14 atoms, 10 bands, 172 irreducible k-points): 5 s on 4 vCPUs (Intel Xeon).", "BoltzTraP2, band interpolation and search for valleys (14 atoms, 10 bands, 172 irreducible k-points): 3 s on 4 vCPUs (AMD EPYC).", "Together these used 1.8 vCPU-hours."]}}